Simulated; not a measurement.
{"formula": "Y3Ni7Si4", "space_group": "C2/m", "property": "orbital make-up of the electronic states", "method": {"name": "r²SCAN, with Löwdin's projections of the states", "program": "our DFT code", "known_error": "In our tests on 61 crystals, our DFT code and VASP agreed within 0.05 eV on a centre and 1 point on a share nine times in ten, but another choice of orbitals often changes a share by 10 to 60% of itself, and typically moves a centre by 0.1 eV, or by 0.3 for an early metal's d and 0.7 for a metal's p."}, "notes": ["Our DFT code projects the states on free atoms' orbitals, made orthogonal by Löwdin's method, and our own script averages over energy, so counts and shares are approximate.", "A shell's centre is the mean energy of the middle 80% of its filled states, over all its element's atoms, and its marks are the means around their 10% and 90% points. Its count includes its share of the bonds, so a formally empty shell has one too.", "Energies are from the Fermi level, and states are counted down to −12 eV, or −17 for Y 4d and Si 3p. A shell may have gaps between its marks, so its centre is a mean and needn't be a level. Weight in a distant band can pull a mark far out, and the centre too.", "Densities of states are of both spins, and are converged to about 5%, except beside narrow peaks and in dips. Those at the Fermi level are averaged over about 0.1 eV, so beside a steep edge they take in its tail.", "The rest of the states lies in shells that aren't named, such as most elements' outer s, or in no orbital, as between the atoms. Most metals' empty p shells aren't projected on, so their neighbours' counts and shares take in part of that weight.", "The d shell of Y is wide enough to take in part of the neighbours' states, so its weight in the filled states and at the Fermi level can be too high."], "structure": {"cell": {"a": 14.691, "b": 3.84, "c": 8.985, "beta": 126.5}, "sites": [["Y", "2a", 0, 0, 0], ["Y", "4i", 0.3237, 0, 0.328], ["Ni", "2c", 0, 0, 0.5], ["Ni", "4i", 0.1645, 0, 0.4211], ["Ni", "4i", 0.3103, 0, 0.9729], ["Ni", "4i", 0.494, 0, 0.7233], ["Si", "4i", 0.1114, 0, 0.828], ["Si", "4i", 0.3358, 0, 0.7177]], "relaxed_in": "r²SCAN", "starting_structure": "a calculated one from the Alexandria database"}, "values": {"filled_shells": {"Y 4d": {"electrons_per_atom": 2.3, "centre_eV": -2.89, "lower_mark_eV": -7.4, "upper_mark_eV": -0.5}, "Ni 3d": {"electrons_per_atom": 8.9, "centre_eV": -2.11, "lower_mark_eV": -3.6, "upper_mark_eV": -1.0}, "Si 3p": {"electrons_per_atom": 3.1, "centre_eV": -3.5, "lower_mark_eV": -5.5, "upper_mark_eV": -0.8}}, "states_at_the_fermi_level_per_eV_per_atom": 0.52, "mean_states_per_eV_per_atom_in_ranges_from_the_fermi_level": {"−1.5 to 0 eV": 1.0, "−0.3 to 0 eV": 0.72, "0 to 0.3 eV": 0.57, "0 to 1.5 eV": 0.46}, "shares_at_the_fermi_level_percent": {"Ni 3d": 49, "Si 3p": 22, "Y 4d": 20, "the rest": 9}, "states_at_the_fermi_level_per_eV_per_atom_of_its_element": {"Y 4d": 0.47, "Ni 3d": 0.51, "Si 3p": 0.41}}, "ground_state": {"method": "r²SCAN", "program": "our DFT code", "energy_above_hull_meV_per_atom": 64, "magnetic_order": "none"}, "notes_on_the_results": {"notes": ["Within 1.5 eV of the Fermi level the density of states, per eV and atom and averaged over about 0.1 eV, is highest (2.19) at the lower end of that range. Within 1.5 eV of the Fermi level it is lowest (0.23) at the upper end of that range."]}, "run_times": {"this_property": ["Our DFT code, r²SCAN single point with density of states (14 atoms, 10×10×10 k-mesh, 19×19×19 k-mesh for the density of states): 4.0 min on 16 vCPUs (AMD EPYC)."]}}